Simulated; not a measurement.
{"formula": "Li4ScUO6", "space_group": "C2", "property": "refractive index and optical absorption", "method": {"name": "r²SCAN+U by independent particles, moved to HSE06's gap, without excitons, local fields, phonons or spin–orbit coupling", "program": "dft", "known_error": "We have no test on magnets, and in our tests on 54 other crystals with direct gaps over 1.2 eV, it missed the refractive index measured below the gap by 3% on average."}, "notes": ["In a magnet one shift for all transitions is crude, and those within an ion's own shell, which colour many such crystals, are missing. With uranium, spin–orbit coupling could lower the edge by anything from almost nothing to about 1.2 eV, and no value from this spectrum is corrected for that. If p, d or f levels of uranium form a band edge, spin–orbit coupling mixes them, which can brighten a weak or forbidden transition, though not one that parity forbids, and can shrink the spread between polarisations. r²SCAN+U misplaces the f levels of uranium, so the transitions from or to them are unreliable.", "Spin–orbit coupling, which is left out, splits a partly filled f shell, and may change the gap and this spectrum markedly.", "The onsets share the error of HSE06's gap. We have no test on such magnets, and in our tests on four magnetic dioxides of actinides HSE06 missed the measured gap by 0.3 eV on average.", "Coordinates of k are in the reciprocal axes of the conventional cell.", "The remaining notes are on the crystal's structure and ground state.", "The ground state's moments on uranium are the spins alone, without the orbital moments that spin–orbit coupling brings. The real moments on uranium, and their order, may be quite different, or they may vanish.", "In our tests on UO₂, CeO₂ and CeF₃, the gap in r²SCAN+U was about 1 to 3 eV too narrow (against the measured gaps in Chen and Kaltsoyannis, J. Phys. Chem. C 126, 11426, 2022; Lukens et al., Chemical Science, 2023; and Itoh et al., Journal of Luminescence, 2009).", "With spin–orbit coupling a gap in r²SCAN+U is usually too narrow, so it needn't be nearer the real one than the gap without.", "r²SCAN+U can choose the wrong magnetic order, or give one to a crystal that really has none."], "caution": "The crystal's structure or ground state is in some doubt; see the notes after the results.", "structure": {"cell": {"a": 5.436, "b": 9.568, "c": 5.194, "beta": 108.74}, "sites": [["Li", "2a", 0, 0, 0], ["Li", "2a", 0, 0.2987, 0], ["Li", "2a", 0, 0.6887, 0], ["Li", "2b", 0, 0.1589, 0.5], ["Sc", "2b", 0, 0.8272, 0.5], ["U", "2b", 0, 0.4944, 0.5], ["O", "4c", 0.2274, 0.6642, 0.7406], ["O", "4c", 0.2475, 0.8339, 0.2617], ["O", "4c", 0.2408, 0.9856, 0.7281]], "relaxed_in": "r²SCAN+U (U = 1 eV on uranium)", "starting_structure": "a calculated one from the Open Quantum Materials Database"}, "values": {"refractive_index_at_long_wavelengths": 1.92, "electronic_permittivity": 3.69, "refractive_index_at_589_nm": 1.96, "refractive_index_at_589_nm_by_polarisation": {"nearly perpendicular to the ab plane": 1.89, "along b": 1.98, "at 6° from a": 2.0}, "birefringence_at_long_wavelengths": 0.108, "birefringence_at_589_nm": 0.117, "abbe_number": 37, "onset_of_direct_absorption_at_1_per_μm_eV": 3.96, "onset_above_band_gap_eV": 0.08, "onset_of_direct_absorption_at_10_per_μm_eV": 5.72, "direct_absorption_at_589_nm_per_μm": 0, "efficiency_of_an_ideal_solar_cell_0.5_μm_thick_by_direct_absorption_percent": 0.0}, "ground_state": {"method": "r²SCAN+U", "program": "dft", "energy_above_hull_meV_per_atom": 48, "magnetic_order": "ferromagnetic", "kind_of_order_is_decided_in_this_method": false}, "notes_on_the_results": {"notes": ["Every transition is moved up by 1.22 eV, which makes the least direct gap 3.94 eV, as in HSE06. The band gap in HSE06 is 3.88 eV, and without phonons nothing is absorbed between the two.", "The transition across r²SCAN+U's least direct gap, at a point near k = (0.11, 0.5, −0.01), is weak: its Kane energy 2|p|²/m is 0.01 eV, as a mean over polarisations. No transition at that point up to 3.0 eV higher has a mean Kane energy of 1 eV.", "Some polarisation reaches 1 per μm at 3.94 eV, and each has done so by 4.24 eV. But they don't all reach it at once until 5.44 eV.", "Up to 11 eV, the mean ε₂, smoothed by 0.1 eV, has peaks of 3.7 at 7.5 eV and 5.2 at 10.1 eV.", "The remaining notes are on the crystal's structure and ground state.", "The magnetic order is undecided, since the lowest states are too close to rank with confidence."]}, "run_times": {"this_property": ["HSE06 single point with band energies, 2 runs (12 atoms, 4×4×4 k-mesh, bands at 6 k-points, spin-polarised): 2.0 to 2.8 min each on 16 vCPUs (Intel Xeon).", "PBEsol+U single point, 2 runs (12 atoms, 3×3×3 k-mesh, spin-polarised): 12 to 13 s each on 4 vCPUs (Intel Xeon).", "PBEsol+U search for the lowest filling of the orbitals (12 atoms, 3×3×3 k-mesh, spin-polarised, light settings): 76 s on 4 vCPUs (Intel Xeon).", "r²SCAN+U single point with independent-particle optics, 2 runs (12 atoms, 288 k-points, spin-polarised): 78 s (1 k-point for the optics, 35 empty bands) and 3.5 min (48 empty bands, k·p interpolation between the k-points) on 16 vCPUs (Intel Xeon).", "Together these used 2.7 vCPU-hours."]}}